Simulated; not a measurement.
{"material": "amorphous SiO₂/largely crystalline HfO₂ with an oxide layer of 50% Ca and 50% Sm", "family": "dipole layers between amorphous silica and largely crystalline hafnia", "design": {"dopant": "Sm", "codopant": "Ca", "share": 50}, "added_cations_1e14_per_cm2": {"Ca": 3.63, "Sm": 3.63}, "method": "Learned potentials made this structure. NEP89 quenched the two films, and PET-MAD relaxed them, and then, with every mass set to 25 u, melted the middle of the stack at 5000 K, held it at 3200 K for 4.5 ps, cooled it to 1400 K in 9 ps and then to 100 K, and relaxed it. r²SCAN in our DFT code at 500 eV (PAW, Γ point, dipole correction) then relaxed it for up to 12 steps, towards 0.12 eV/Å. Atoms tagged 0 stayed where the potentials put them, and those tagged 2 moved as one body. The undoped stacks' and crystalline oxides' values were calculated beforehand in our DFT code, with the same PAW files. A threshold shift is the vacuum step of a blank, which is the same stack with a layer of HfO₂, less this stack's. The learned potential is poor for open 4f shells, so it melted Y in place of Sm, and only the DFT relaxation tells the two apart. There Sm is trivalent, with its 4f electrons held in the core, so their levels are left out of the gap.", "check_against_measurements": "This method missed its check: for six elements, differences between mean shifts were 0.32 V off, where 0.25 was allowed and predicting no change gives 0.44. That supports a large change's direction, and not its size. The other quantities are unchecked. No measured shift was compared for Ca. No measured shift was compared for Sm.", "limits": "There is no silicon channel, gate metal or fixed charge, and the layer was put at the interface by hand. The potentials have no explicit long-range electrostatics. PET-MAD's energies favour large dipoles more than r²SCAN's do, so it probably exaggerates differences between layers. The slab's free faces can set its gap. The melt's height is fixed by an assumed volume for each oxide, which the added thickness mostly repeats.", "note": "This is one small glass. Its step scatters from glass to glass by 0.6 to 1.2 V, depending on the layer, so only the mean of many is a prediction. A state's shares are as our DFT code divides it among the atoms, and another division would give other shares.", "caution": "Some of these results are doubtful; see the notes after them.", "zero_of_the_shifts": "The blank only adds HfO₂ to HfO₂, which should shift nothing, yet its vacuum step lies 0.26 ± 0.05 V from that of the stack with no layer, for an unknown cause. So the zero of these shifts is unsure by about that much, and those from the blank were mostly more negative than the measured ones.", "threshold_shift_of_all_cells_V": {"mean": -0.645, "standard_error": 0.078, "cells": 128, "mean_from_the_stack_with_no_layer": -0.38}, "r2SCAN": {"vacuum_step_hafnia_less_silica_eV": -0.078, "slab_gap_eV": 3.719, "highest_filled_state_shares": {"O": 0.95, "Si": 0.0, "Hf": 0.05, "Sm": 0.0, "Ca": 0.0}, "lowest_empty_state_shares": {"O": 0.61, "Si": 0.11, "Hf": 0.09, "Sm": 0.05, "Ca": 0.15}, "threshold_shift_V": -0.976, "largest_force_left_eV_per_angstrom": 0.108, "dopants": {"Ca": {"effective_coordination_number": 4.93, "oxygen_bond_angstrom": 2.399, "share_of_its_oxygens_on_Si": 0.76, "share_of_its_oxygens_on_Hf": 0.35}, "Sm": {"effective_coordination_number": 5.44, "oxygen_bond_angstrom": 2.314, "share_of_its_oxygens_on_Si": 0.6, "share_of_its_oxygens_on_Hf": 0.65}}, "Si_O_Si_bridges": 37, "oxygens_on_one_Si": 22, "O_O_bonds": 0}, "structure_from_the_learned_potentials": {"cell_angstrom": [10.5, 10.5, 29.0], "elements": "O Si O O O Si Si Si Si O O Si O O Si O O Si O O O Si O O O O O Si Si Si O O O O O Si O Si O Si O O O Si Si O O O Si Si O O Si O Si O O O O O O Si O O Si O O O O O O Si Hf O O Hf O Hf O Hf O O Hf O Hf O O O O O Hf Hf Hf O O Hf O O O Hf O Hf O Hf O O O O Hf Hf Hf Hf O Hf O O O Hf O O O O O Hf O Hf O O O O Hf O O O O Hf O O O O O Hf O O Sm Sm Ca O O O O O Ca O Sm Ca O Ca O O O Sm", "tags": "000101101000011110101101111000110100010111000001100111101000011001010111222211211122221111112221221122221111221112222112212122111112211121222211111111111111111111", "positions_angstrom": [[9.705, 2.914, 5.241], [5.353, 4.503, 6.651], [2.316, 9.972, 5.765], [7.561, 3.567, 10.97], [0.91, 6.389, 7.581], [0.565, 8.517, 16.465], [8.353, 3.319, 14.427], [0.956, 6.766, 5.982], [1.464, 8.32, 11.073], [6.154, 0.969, 7.847], [7.594, 1.298, 5.679], [10.492, 2.656, 8.391], [0.578, 3.699, 7.295], [6.323, 7.124, 10.404], [4.07, 3.829, 9.333], [1.408, 7.118, 9.976], [1.927, 9.706, 10.216], [9.18, 1.547, 6.017], [5.394, 10.405, 10.164], [6.654, 5.392, 6.272], [1.752, 4.87, 15.254], [9.31, 9.541, 10.896], [1.204, 1.643, 8.769], [8.335, 10.365, 11.908], [3.875, 0.754, 14.857], [8.07, 2.022, 13.345], [0.67, 3.425, 17.032], [7.882, 5.614, 7.277], [3.874, 9.891, 6.302], [2.011, 6.292, 8.767], [10.475, 8.654, 11.635], [8.62, 5.917, 10.352], [5.508, 2.968, 6.134], [4.369, 5.334, 13.13], [10.183, 0.298, 5.668], [0.75, 9.684, 6.231], [4.953, 0.424, 5.599], [7.745, 7.171, 9.625], [9.308, 1.839, 7.616], [4.117, 3.868, 12.444], [10.029, 0.16, 9.982], [4.644, 4.104, 10.867], [0.666, 5.363, 5.159], [6.073, 1.426, 6.281], [3.725, 6.947, 6.464], [9.153, 5.271, 6.433], [5.13, 4.514, 8.272], [2.633, 4.739, 9.208], [0.769, 3.548, 15.43], [10.303, 4.247, 5.974], [4.221, 5.457, 6.007], [9.871, 3.506, 9.628], [0.939, 0.072, 9.191], [10.494, 0.881, 12.976], [8.47, 4.309, 9.898], [3.804, 10.355, 7.866], [9.924, 3.691, 14.532], [2.442, 7.147, 5.528], [4.506, 8.368, 6.227], [0.769, 9.697, 7.864], [0.193, 8.203, 5.765], [4.319, 10.062, 13.791], [6.6, 0.337, 16.334], [7.91, 7.113, 7.928], [4.909, 0.551, 8.816], [2.515, 7.77, 12.146], [7.689, 4.542, 8.499], [4.206, 2.16, 9.182], [3.37, 6.848, 8.06], [7.407, 4.577, 14.133], [8.456, 8.579, 9.962], [8.973, 0.583, 13.283], [0.93, 6.631, 23.403], [0.921, 2.629, 21.835], [0.929, 5.154, 22.019], [4.428, 1.377, 23.415], [3.063, 2.961, 17.848], [2.603, 4.854, 17.246], [2.679, 5.481, 23.835], [0.774, 7.1, 19.713], [1.127, 1.053, 18.782], [5.847, 0.002, 13.452], [6.177, 4.04, 22.309], [6.18, 0.229, 23.841], [0.926, 1.374, 23.414], [7.926, 10.408, 22.021], [1.583, 2.212, 15.009], [5.191, 2.777, 13.095], [2.63, 6.67, 20.242], [9.247, 6.554, 19.59], [5.878, 1.662, 14.844], [4.47, 9.93, 19.265], [7.928, 6.63, 23.406], [4.424, 7.878, 21.827], [0.928, 10.409, 22.013], [10.106, 10.351, 18.526], [2.676, 2.671, 23.789], [7.923, 2.631, 21.829], [9.7, 9.178, 20.173], [7.856, 9.085, 16.026], [6.18, 7.92, 23.783], [7.927, 1.379, 23.413], [4.429, 10.405, 22.026], [2.678, 4.039, 22.313], [9.556, 3.967, 20.196], [0.668, 8.319, 18.129], [4.319, 5.066, 18.543], [5.349, 1.429, 18.92], [6.177, 9.292, 22.311], [9.677, 9.295, 22.299], [4.326, 8.164, 16.496], [4.404, 3.177, 19.5], [0.476, 10.18, 16.573], [4.428, 6.625, 23.41], [2.671, 7.923, 23.78], [9.67, 2.675, 23.791], [7.923, 7.88, 21.82], [7.901, 4.895, 19.619], [3.909, 6.187, 16.139], [9.679, 5.486, 23.833], [4.427, 5.154, 22.02], [4.545, 7.931, 18.525], [9.678, 7.926, 23.77], [4.512, 6.54, 19.964], [4.424, 2.627, 21.83], [2.676, 9.291, 22.305], [6.654, 6.564, 19.61], [8.297, 9.143, 17.964], [7.41, 4.011, 17.917], [2.694, 3.729, 20.284], [7.051, 1.975, 17.616], [9.679, 0.231, 23.831], [6.178, 5.479, 23.833], [8.734, 1.29, 18.374], [2.873, 9.547, 20.201], [7.893, 8.166, 19.697], [2.673, 0.229, 23.834], [6.096, 4.055, 20.243], [7.927, 5.158, 22.018], [0.93, 7.88, 21.816], [6.175, 2.672, 23.784], [9.676, 4.043, 22.314], [6.208, 9.273, 20.166], [8.582, 10.171, 14.518], [0.824, 3.133, 19.341], [2.035, 1.406, 13.065], [6.61, 5.324, 12.047], [2.621, 3.335, 12.431], [1.933, 7.981, 15.779], [5.37, 2.868, 16.286], [4.205, 8.546, 14.404], [1.247, 5.53, 18.456], [6.489, 1.561, 11.507], [3.766, 9.986, 17.329], [2.316, 1.106, 16.81], [4.61, 8.568, 11.071], [3.405, 10.262, 12.491], [6.129, 5.041, 16.189], [6.291, 7.833, 16.139], [9.638, 8.006, 15.902], [7.812, 2.502, 15.712], [2.781, 6.611, 14.103]]}, "structure_after_r2SCAN": {"cell_angstrom": [10.5, 10.5, 29.0], "elements": "O Si O O O Si Si Si Si O O Si O O Si O O Si O O O Si O O O O O Si Si Si O O O O O Si O Si O Si O O O Si Si O O O Si Si O O Si O Si O O O O O O Si O O Si O O O O O O Si Hf O O Hf O Hf O Hf O O Hf O Hf O O O O O Hf Hf Hf O O Hf O O O Hf O Hf O Hf O O O O Hf Hf Hf Hf O Hf O O O Hf O O O O O Hf O Hf O O O O Hf O O O O Hf O O O O O Hf O O Sm Sm Ca O O O O O Ca O Sm Ca O Ca O O O Sm", "tags": "000101101000011110101101111000110100010111000001100111101000011001010111222211211122221111112221221122221111221112222112212122111112211121222211111111111111111111", "positions_angstrom": [[9.705, 2.914, 5.241], [5.353, 4.503, 6.651], [2.316, 9.972, 5.765], [7.585, 3.593, 10.968], [0.91, 6.389, 7.581], [0.702, 8.764, 16.482], [8.493, 3.497, 14.404], [0.956, 6.766, 5.982], [1.445, 8.369, 11.036], [6.154, 0.969, 7.847], [7.594, 1.298, 5.679], [10.492, 2.656, 8.391], [0.578, 3.699, 7.295], [6.319, 7.126, 10.373], [4.076, 3.843, 9.335], [1.408, 7.14, 9.965], [1.906, 9.753, 10.203], [9.18, 1.547, 6.017], [5.428, 10.4, 10.142], [6.654, 5.392, 6.272], [1.874, 5.085, 15.271], [9.286, 9.592, 10.888], [1.204, 1.643, 8.769], [8.374, 10.479, 11.904], [4.001, 0.922, 14.769], [8.207, 2.187, 13.34], [0.813, 3.605, 17.001], [7.882, 5.614, 7.277], [3.874, 9.891, 6.302], [2.011, 6.292, 8.767], [10.452, 8.682, 11.599], [8.634, 5.942, 10.329], [5.508, 2.968, 6.134], [4.539, 5.521, 13.045], [10.183, 0.298, 5.668], [0.75, 9.684, 6.231], [4.953, 0.424, 5.599], [7.743, 7.195, 9.617], [9.308, 1.839, 7.616], [4.212, 4.047, 12.415], [9.988, 0.174, 9.922], [4.696, 4.174, 10.821], [0.666, 5.363, 5.159], [6.073, 1.426, 6.281], [3.725, 6.947, 6.464], [9.153, 5.271, 6.433], [5.13, 4.514, 8.272], [2.627, 4.743, 9.204], [0.904, 3.757, 15.407], [10.303, 4.247, 5.974], [4.221, 5.457, 6.007], [9.886, 3.519, 9.622], [0.916, 0.086, 9.181], [10.582, 0.989, 12.857], [8.484, 4.327, 9.892], [3.804, 10.355, 7.866], [10.053, 3.905, 14.51], [2.442, 7.147, 5.528], [4.506, 8.368, 6.227], [0.769, 9.697, 7.864], [0.193, 8.203, 5.765], [4.506, 10.226, 13.744], [6.767, 0.585, 16.338], [7.91, 7.113, 7.928], [4.909, 0.551, 8.816], [2.532, 7.907, 12.099], [7.689, 4.542, 8.499], [4.203, 2.164, 9.202], [3.37, 6.848, 8.06], [7.535, 4.74, 14.089], [8.405, 8.618, 9.988], [9.071, 0.736, 13.24], [1.084, 6.988, 23.422], [1.076, 2.986, 21.854], [1.084, 5.511, 22.038], [4.582, 1.734, 23.435], [3.206, 3.25, 17.909], [2.753, 5.117, 17.281], [2.834, 5.838, 23.854], [0.915, 7.398, 19.741], [1.287, 1.258, 18.799], [6.033, 0.201, 13.463], [6.331, 4.397, 22.328], [6.334, 0.586, 23.861], [1.08, 1.731, 23.434], [8.08, 10.765, 22.04], [1.71, 2.44, 14.924], [5.258, 2.936, 13.057], [2.772, 6.972, 20.262], [9.392, 6.857, 19.597], [6.0, 1.865, 14.855], [4.655, 10.214, 19.234], [8.082, 6.987, 23.425], [4.579, 8.235, 21.847], [1.082, 10.766, 22.033], [10.247, 10.62, 18.518], [2.831, 3.028, 23.809], [8.077, 2.988, 21.849], [9.856, 9.493, 20.185], [8.005, 9.313, 16.046], [6.334, 8.277, 23.802], [8.081, 1.736, 23.433], [4.583, 10.762, 22.046], [2.832, 4.396, 22.333], [9.665, 4.311, 20.227], [0.82, 8.59, 18.142], [4.452, 5.368, 18.575], [5.504, 1.733, 18.909], [6.332, 9.649, 22.33], [9.831, 9.652, 22.319], [4.485, 8.393, 16.496], [4.567, 3.489, 19.543], [0.565, 10.423, 16.558], [4.583, 6.982, 23.43], [2.826, 8.28, 23.8], [9.824, 3.032, 23.811], [8.078, 8.237, 21.84], [8.029, 5.21, 19.611], [4.059, 6.406, 16.155], [9.833, 5.842, 23.852], [4.581, 5.511, 22.039], [4.69, 8.201, 18.524], [9.832, 8.283, 23.79], [4.657, 6.854, 19.997], [4.579, 2.984, 21.849], [2.831, 9.648, 22.325], [6.801, 6.883, 19.609], [8.428, 9.422, 17.974], [7.511, 4.268, 17.925], [2.873, 4.071, 20.316], [7.204, 2.227, 17.634], [9.833, 0.588, 23.85], [6.332, 5.836, 23.853], [8.888, 1.583, 18.395], [3.067, 9.898, 20.191], [8.047, 8.47, 19.729], [2.827, 0.586, 23.853], [6.238, 4.397, 20.266], [8.082, 5.515, 22.037], [1.084, 8.237, 21.836], [6.329, 3.028, 23.804], [9.83, 4.399, 22.334], [6.363, 9.586, 20.172], [8.731, 10.346, 14.499], [0.963, 3.389, 19.388], [2.176, 1.552, 12.955], [6.725, 5.397, 12.047], [2.686, 3.616, 12.438], [2.083, 8.248, 15.806], [5.459, 3.09, 16.249], [4.374, 8.726, 14.378], [1.393, 5.815, 18.461], [6.497, 1.604, 11.514], [4.007, 10.236, 17.274], [2.485, 1.366, 16.792], [4.621, 8.582, 11.072], [3.648, 10.364, 12.399], [6.261, 5.249, 16.178], [6.45, 8.067, 16.123], [9.782, 8.222, 15.928], [7.942, 2.749, 15.718], [2.873, 6.783, 14.093]]}, "notes_on_the_results": {"known_limit": "Where our DFT code holds a lanthanide's 4f shell in the core, it uses pslibrary's PAW files with an added f projector. That projector was set by agreement with VASP, so a repeat in VASP isn't wholly independent. "}, "run_times": ["melt and quench of 2 cells with the learned potential PET-MAD, 64 runs (162 atoms): 2,143 to 5,808 s each on 4 vCPUs (AMD EPYC, Intel Xeon).", "r²SCAN relaxation in our DFT code, 128 runs (162 atoms): 126 to 911 s each on 16 vCPUs (AMD EPYC, Intel Xeon).", "HSE06 single point in our DFT code, 4 runs (162 atoms): 661 to 1,191 s each on 16 vCPUs (AMD EPYC, Intel Xeon)."]}